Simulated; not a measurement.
{"formula": "TlGaSe2", "space_group": "C2/c", "property": "the gap in a hybrid made for molecules, with unscreened exchange at long range", "method": {"name": "a long-range corrected hybrid, starting from the crystal as relaxed in r²SCAN+rVV10", "program": "dft", "settings": {"hybrid": "LC-wPBE"}, "run_in": "LC-ωPBE", "as_run": ["The DFT code calculated the crystal as relaxed in r²SCAN+rVV10, with no atom moved, in LC-ωPBE, which has no exact exchange at short range and 100% at long range, on PBE."], "in_general": "CAM-B3LYP (Yanai et al., 2004) and LC-ωPBE (Vydrov and Scuseria, 2006) lack a crystal's screening. Spin–orbit coupling and zero-point motion are left out. Allowing for those, in our tests CAM-B3LYP's gaps were 1 to 3 eV too wide in semiconductors and main-group oxides, and LC-ωPBE's 4 to 5, reaching 5 and 7 with partly filled d shells. CAM-B3LYP was within about 1 eV in alkali halides and alkaline-earth fluorides. The DFT code gives the levels and the moments. Our own scripts find the band edges, taking levels between the k-mesh's points from a like hybrid of shorter range.", "caveats": ["Spin–orbit coupling, which is left out, may narrow this gap. In our tests on 202 insulators with thallium, pooled over methods from PBE and r²SCAN to hybrids and G₀W₀, it took 0.15 eV off the gap in the median, and up to 1.0."]}, "notes": ["The DFT code calculated the crystal as relaxed in r²SCAN+rVV10, with no atom moved, in LC-ωPBE, which has no exact exchange at short range and 100% at long range, on PBE."], "structure": {"cell": {"a": 10.753, "b": 10.746, "c": 15.628, "beta": 100.84}, "sites": [["Tl", "8f", 0.0471, 0.2002, 0.391], ["Tl", "8f", 0.2165, 0.4426, 0.119], ["Ga", "8f", 0.0999, 0.1839, 0.6622], ["Ga", "8f", 0.1475, 0.4311, 0.8405], ["Se", "4e", 0, 0.4337, 0.25], ["Se", "4e", 0, 0.9546, 0.25], ["Se", "8f", 0.0499, 0.306, 0.9361], ["Se", "8f", 0.2045, 0.0632, 0.5667], ["Se", "8f", 0.2391, 0.1936, 0.2469]], "relaxed_in": "r²SCAN+rVV10", "starting_structure": "a measured one from the Crystallography Open Database"}, "values": {"band_gap_by_LC-ωPBE_in_eV": 5.87}, "notes_on_the_results": {"notes": ["Band gap (LC-ωPBE): 5.87 eV, indirect, from Γ to a point near k = (0, 0.24, 0). At their nearest, the two edges' k-points lie 0.14 Å⁻¹ apart. The least direct gap is 5.98 eV, at a point near k = (0, 0.13, 0). Spin–orbit coupling, which is left out, may narrow this gap. In our tests on 202 insulators with thallium, pooled over methods from PBE and r²SCAN to hybrids and G₀W₀, it took 0.15 eV off the gap in the median, and up to 1.0. r²SCAN+rVV10's own gap is 1.52 eV, and its least direct gap is 1.61 eV. Here k is in the reciprocal axes of the conventional cell."]}, "run_times": {"this_calculation": ["LC-ωPBE single point (32 atoms, 12 k-points): 3.0 min on 32 vCPUs (AMD EPYC).", "The DFT code, double-range-separated hybrid single point with band energies (32 atoms, 12 k-points, bands at 5 k-points): 7.7 min on 32 vCPUs (AMD EPYC).", "Together these used 5.7 vCPU-hours."]}}